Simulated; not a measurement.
{"formula": "Ca3Pd3Al", "space_group": "Cmcm", "property": "plasma frequency and Fermi velocity", "method": {"name": "r²SCAN", "program": "The DFT code and BoltzTraP2 26.3.1", "known_error": "In our tests on 28 metals, its plasma frequencies missed the measured ones by 13% in the median and were mostly too high, most of all in the magnets Fe and FeSn, at 1.7 and 2.6 times the measured."}, "notes": ["BoltzTraP2 interpolated the bands from 2134 irreducible k-points. The sums over the Fermi surface are at 300 K, without spin–orbit coupling. The plasma frequency is Drude's, unscreened. All electrons are taken to have one mean free path λ, which isn't calculated. Correlations that make electrons heavier are left out."], "structure": {"cell": {"a": 4.132, "b": 10.823, "c": 13.98}, "sites": [["Ca", "4c", 0, 0.0099, 0.25], ["Ca", "8f", 0, 0.2885, 0.1059], ["Pd", "4c", 0, 0.7141, 0.25], ["Pd", "8f", 0, 0.4266, 0.5853], ["Al", "4a", 0, 0, 0]], "relaxed_in": "r²SCAN", "starting_structure": "a calculated one from the Alexandria database"}, "values": {"plasma_frequency_eV": 3.51, "rms_fermi_velocity_1e5_m_per_s": 4.8, "resistivity_times_mean_free_path_1e-16_ohm_m2": 20.9, "lowest_plasma_frequency_eV": 2.58, "highest_plasma_frequency_eV": 4.5, "resistivity_times_mean_free_path_along_best_axis_1e-16_ohm_m2": 14.9, "resistivity_times_mean_free_path_along_worst_axis_1e-16_ohm_m2": 30.6}, "ground_state": {"method": "r²SCAN", "program": "dft", "energy_above_hull_meV_per_atom": 16, "magnetic_order": "none"}, "notes_on_the_results": {"notes": ["The plasma frequency is 4.50 eV along a, 3.17 along c and 2.58 along b, with a root mean square of 3.51. On their own k-mesh, these sums have 0.46 states per eV and atom at the Fermi level.", "The resistivity times λ is 14.9 × 10⁻¹⁶ Ω m² along a, 22.8 along c and 30.6 along b, with a harmonic mean of 20.9."]}, "run_times": {"this_property": ["r²SCAN single point with band energies, 11 runs (14 atoms, 180 k-points): from 12 s (bands at 60 k-points) to 49 s (bands at 711 k-points) on 16 vCPUs (AMD EPYC), summing to 5.9 min.", "BoltzTraP2, band interpolation and Boltzmann transport, 5 runs (14 atoms, 9 bands): from 5 s (60 irreducible k-points) to 37 s (2,134 irreducible k-points) on 4 vCPUs (AMD EPYC), summing to 65 s.", "Together these used 99 vCPU-minutes."]}}